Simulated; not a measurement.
{"case": "F as an interstitial at the interface of NiSi(212) on Si(001)", "method": "The results below are calculated by density functional theory, and not measured. Each follows the name of its functional. The learned potential PET-MAD relaxed 332 starting structures. From its lowest, the roomiest holes and displacements of the best, r²SCAN in our DFT code (PAW, 500 eV, Gaussian smearing of 0.1 eV) relaxed 33 to 0.02 eV/Å on a shifted 3×3 k-mesh, and gave the listed sites' values on 6×6. The slab has a dipole correction. Its two ends are held, at the distance that PET-MAD's relaxation or else the clean cell gave, unless r²SCAN's stress across it was over 0.3 GPa and so reset that. HSE06, also in our DFT code, ran on the whole cell at r²SCAN's structures. Its value is its difference from r²SCAN on 4×4, added to r²SCAN's. Taking that on 3×3 instead moves the energies and shifts that are given by up to 0.03 eV. For 2 of HSE06's sites our DFT code warned that a state with a gap or unpaired electrons might lie lower, which wasn't pursued. Band edges are the bulk crystal's in the same functional, placed in the cell by the potential at its atoms. For the lower density, only each region's lowest site, and any undistorted rival of a distorted one, were relaxed again by r²SCAN in a wider cell, with spin where they had it and values on 3×3. The meshes leave a change of under about 0.03 eV between the densities unresolved. A site has spin only where a moment is given. Nothing has spin–orbit coupling.", "check_against_measurements": "This method failed its check against measurements: r²SCAN missed 14 segregation and partition energies at silicides and germanides by 0.46 eV (root mean square), against 0.28 eV for guessing zero, though nearly all of those rest on one study each and about half weren't at equilibrium. Its shifts at the lowest site missed 22 measured changes in the effective barrier, mostly at unknown densities of dopant, by 0.26 eV, against 0.29 eV for guessing no change, and had the right sign for only 11 of the 15 that were 0.1 eV or more. No measurement tested the segregation energy from the semiconductor's interior, which site is lowest, the barriers themselves, or any value in HSE06 or at the lower density.", "numerical_checks": "In 24 cases at contacts, r²SCAN single points in VASP came within 0.08 eV of our DFT code's for one segregation energy each and any shift, and a finer k-mesh moved those by up to 0.04 eV. A longer search found no lower site for that energy but for a form of Se in Si that only a dense sheet can take. A slab thinner by a fifth moved four dopants' energies at one contact by up to 0.07 eV from the semiconductor's interior and 0.13 eV from the metal's.", "limits": "This is one ordered interface at 0 K, with one dopant atom in each cell. It has no steps, dislocations, vacancies, clusters or second phases, which can dominate a real sample, and nothing tests whether so much of the dopant would dissolve.", "interface": "Calculated figures here are r²SCAN's, unless another method is named. NiSi (MnP type, space group Pnma, with a = 5.11, b = 3.35 and c = 5.57 Å before straining) is laid with its (212) face on Si(001), and its [−1 0 1] direction along the semiconductor's [1 −1 0]. The semiconductor has r²SCAN's own lattice, and the contact is strained to fit it, by +2.0% along that direction and +0.2% across it, with a shear strain of 2.2%. That leaves it under a mean tension of 3.0 GPa, which a relaxed film lacks. That stress lowers a dopant's energy inside the contact by about 0.09 eV for each 5 Å³ that it adds, and does the opposite for one that shrinks the crystal. This orientation was picked because it fits a small cell, and needn't be the one in which a real film grows. The Si ends in a plane of 3 Si (a whole one has 4), with 1 bond between those atoms. The next plane has 1 Ni, and the one over it 4 Ni and 4 Si. At the interface, 1 Ni lies off the contact's own sites, and is counted with it. The bonds from the semiconductor to the contact, up to 1.2 times the sum of the covalent radii, are 10 Si–Ni of 2.25 to 2.44 Å and 2 Si–Si of 2.50 to 2.63 Å. The slab has 29 Å of the semiconductor under 17 Å of the contact. The contact's far face is held on the strained crystal's sites, and is bare. Hydrogen closes every bond of the semiconductor's far face. The learned potential PET-MAD searched over where each crystal ends and how the two lie, with single atoms of Ni and Si added or removed, and r²SCAN relaxed 10 of its lowest structures. The lowest of those was taken. Short anneals with that potential then found no lower arrangement of the same atoms. The search may have missed a lower structure, and kept only abrupt ones, so any mixing or further reaction of the two crystals is left out. The structure wasn't compared with a measured one.", "definitions": "The segregation energy is that of the cell with F on the lowest site found at the interface, less that with it on the lowest found in one side's interior, both as an interstitial. It is negative where the dopant prefers the interface, which reaches from about 3.4 Å under the boundary to 3.8 Å over it. The boundary is the height at which Si, below, meets NiSi. The energies in sites count from that lowest site at the interface. Every cell is neutral and has one dopant, so in an interior too the dopants form a sheet. Its carriers can pass to the other side, 1 to 2 nm away, so that reference isn't a bulk crystal's at a set Fermi level. The shift is the doped cell's barrier for electrons less the clean cell's, from the electrostatic potential at the deep atoms of each side, so that it includes any band bending in the first 1 to 2 nm. The barrier for holes changes by as much the other way. A barrier lies between the Fermi level and a band edge of bulk Si, and is negative where the Fermi level is in that band. F was also tried in place of Ni or Si, with DFT only where the potential put that near the lowest. Sites that replace different atoms are compared at the chemical potentials that the crystals Si and NiSi set.", "warnings": ["In r²SCAN the fit leaves NiSi under a mean tension of 3.0 GPa, which can move a misfitting dopant's energy there by tenths of an eV from a relaxed film's.", "Some of these results are doubtful; see the notes after them."], "dopant_density_in_1e14_per_cm2": 1.69, "segregation_energy_eV": {"from the interior of Si": {"r2SCAN": -1.56, "HSE06": -1.62}, "from the interior of NiSi": {"r2SCAN": -3.09, "HSE06": -3.29}}, "electron_barrier_shift_eV": {"r2SCAN": 0.11, "HSE06": 0.12}, "lowest_site_at_the_interface": {"relaxed_in": "r2SCAN", "place": "the interface", "sort": "as an interstitial", "height_over_the_boundary_A": -0.8, "neighbours": "1 Si at 1.66 Å", "largest_move_of_another_atom_A": 0.6}, "partition_energy_eV": {"inside NiSi less inside Si": {"r2SCAN": 1.53, "HSE06": 1.67}}, "barriers_eV": {"r2SCAN": {"clean": {"for electrons": 0.57, "for holes": 0.21}, "doped": {"for electrons": 0.68, "for holes": 0.1}}, "HSE06": {"clean": {"for electrons": 0.75, "for holes": 0.4}, "doped": {"for electrons": 0.87, "for holes": 0.28}}}, "at_a_lower_density_in_r2SCAN": {"dopant_density_in_1e14_per_cm2": 0.56, "segregation_energy_eV": {"from the interior of Si": -1.34, "from the interior of NiSi": -2.9}, "electron_barrier_shift_eV": 0.01, "neighbours_at_the_interface": "1 Si at 1.67 Å"}, "over_all_sorts_of_site_in_r2SCAN": {"lowest_sort": {"at the interface": "as an interstitial", "inside Si": "as an interstitial", "inside NiSi": "in place of Ni"}, "segregation_energy_eV": {"from the interior of Si": -1.56, "from the interior of NiSi": -2.6}, "electron_barrier_shift_eV": 0.11}, "sites": [{"relaxed_in": "r2SCAN", "place": "the interior of Si", "sort": "as an interstitial", "height_over_the_boundary_A": -14.3, "neighbours": "2 Si at 1.76 Å", "counts_as_the_interface": false, "energy_eV": {"r2SCAN": 1.56, "HSE06": 1.62}, "raises_the_upper_ends_levels_against_the_lowers_by_eV": {"r2SCAN": 0.65}}, {"relaxed_in": "r2SCAN", "place": "the interface", "sort": "as an interstitial", "height_over_the_boundary_A": -0.8, "neighbours": "1 Si at 1.66 Å", "largest_move_of_another_atom_A": 0.6, "counts_as_the_interface": true, "energy_eV": {"r2SCAN": 0.0, "HSE06": 0.0}, "electron_barrier_shift_eV": {"r2SCAN": 0.11, "HSE06": 0.12}}, {"relaxed_in": "r2SCAN", "place": "the interface", "sort": "as an interstitial", "height_over_the_boundary_A": -0.7, "neighbours": "2 Si at 1.75 to 1.89 Å", "counts_as_the_interface": true, "energy_eV": {"r2SCAN": 0.21}, "electron_barrier_shift_eV": {"r2SCAN": -0.23}}, {"relaxed_in": "r2SCAN", "place": "the interface", "sort": "as an interstitial", "height_over_the_boundary_A": -0.6, "neighbours": "2 Si at 1.78 to 1.87 Å", "counts_as_the_interface": true, "energy_eV": {"r2SCAN": 0.3}, "electron_barrier_shift_eV": {"r2SCAN": -0.08}}, {"relaxed_in": "r2SCAN", "place": "the interface", "sort": "as an interstitial", "height_over_the_boundary_A": 0.0, "neighbours": "1 Si at 1.65 Å", "counts_as_the_interface": true, "energy_eV": {"r2SCAN": 0.03, "HSE06": 0.02}, "electron_barrier_shift_eV": {"r2SCAN": 0.05, "HSE06": 0.08}}, {"relaxed_in": "r2SCAN", "place": "the interior of NiSi", "sort": "as an interstitial", "height_over_the_boundary_A": 8.4, "neighbours": "1 Si at 1.64 Å and 2 Ni at 2.06 to 2.09 Å", "largest_move_of_another_atom_A": 0.7, "counts_as_the_interface": false, "energy_eV": {"r2SCAN": 3.11}}, {"relaxed_in": "r2SCAN", "place": "the interior of NiSi", "sort": "in place of Ni", "height_over_the_boundary_A": 8.8, "neighbours": "2 Si at 1.79 to 1.85 Å", "replaces_atom": 139, "moved_off_that_site_A": 1.0, "counts_as_the_interface": false, "energy_eV": {"r2SCAN": 2.6}}, {"relaxed_in": "r2SCAN", "place": "the interior of NiSi", "sort": "in place of Ni", "height_over_the_boundary_A": 9.8, "neighbours": "1 Si at 1.66 Å", "replaces_atom": 138, "moved_off_that_site_A": 1.0, "counts_as_the_interface": false, "energy_eV": {"r2SCAN": 2.64}}, {"relaxed_in": "r2SCAN", "place": "the interior of NiSi", "sort": "as an interstitial", "height_over_the_boundary_A": 10.1, "neighbours": "1 Si at 1.64 Å and 2 Ni at 2.06 to 2.12 Å", "largest_move_of_another_atom_A": 0.8, "counts_as_the_interface": false, "energy_eV": {"r2SCAN": 3.09, "HSE06": 3.29}}], "change_in_an_electrons_potential_energy": {"about": "In r²SCAN, with the dopant on that lowest site: the median over the other atoms in slices of 4 Å, against the deep atoms of Si.", "height_over_the_boundary_A": [-29, -26, -22, -18, -14, -10, -5, -2, 2, 6, 10, 14, 16], "eV": [0.0, 0.0, 0.0, 0.0, 0.0, 0.0, -0.01, -0.03, -0.08, -0.1, -0.11, -0.11, -0.11]}, "structures": {"about": "Cartesian positions in Å, both relaxed in r²SCAN. The doped one has the lowest site at the interface, and began with the dopant in a hole of the clean one. Atoms count from 1.", "cell": [[-7.6993, 0.0, 0.0], [-3.8496, -7.6993, 0.0], [0.0, 0.0, 59.5363]], "boundary_z": 36.39, "held_atoms": [1, 2, 9, 10, 17, 18, 25, 26, 33, 34, 35, 36, 37, 38, 39, 40, 161, 164, 165, 166, 169, 170, 171, 172, 173, 174, 175, 176], "clean": ["Si -7.377 -7.694 7.873", "Si -7.724 -5.769 9.159", "Si -1.946 -1.920 10.518", "Si -5.757 -7.696 11.877", "Si -7.681 -3.847 13.237", "Si -7.682 -1.923 14.598", "Si -5.757 -5.773 15.958", "Si -5.755 -3.849 17.320", "Si -11.227 -7.695 7.873", "Si -3.875 -5.770 9.158", "Si -5.796 -1.920 10.518", "Si -9.607 -7.695 11.877", "Si -3.832 -3.847 13.237", "Si -3.833 -1.923 14.598", "Si -9.607 -5.773 15.959", "Si -9.605 -3.849 17.320", "Si -3.527 -3.844 7.874", "Si -3.876 -1.919 9.159", "Si -9.645 -5.771 10.518", "Si -9.607 -3.846 11.877", "Si -7.681 -7.697 13.238", "Si -7.682 -5.772 14.598", "Si -1.907 -1.924 15.959", "Si -5.755 -7.698 17.319", "Si -7.377 -3.844 7.873", "Si -7.725 -1.919 9.159", "Si -5.795 -5.770 10.518", "Si -5.757 -3.846 11.877", "Si -11.531 -7.697 13.238", "Si -3.833 -5.772 14.598", "Si -5.757 -1.924 15.959", "Si -9.605 -7.698 17.319", "H -5.904 -7.695 7.668", "H -7.946 -7.692 6.501", "H -9.753 -7.694 7.671", "H -4.094 -7.695 6.500", "H -4.093 -3.845 6.500", "H -2.054 -3.844 7.674", "H -5.904 -3.844 7.670", "H -7.947 -3.843 6.502", "Si -11.530 -7.699 18.680", "Si -3.829 -5.776 20.042", "Si -5.753 -1.924 21.401", "Si -9.601 -7.703 22.767", "Si -3.828 -3.851 24.120", "Si -3.823 -1.931 25.486", "Si -9.600 -5.771 26.834", "Si -9.601 -3.866 28.220", "Si -7.690 -7.689 29.552", "Si -7.680 -7.699 18.680", "Si -7.679 -5.776 20.042", "Si -1.903 -1.926 21.402", "Si -5.751 -7.702 22.764", "Si -7.676 -3.851 24.122", "Si -7.679 -1.932 25.491", "Si -5.747 -5.774 26.849", "Si -5.742 -3.851 28.215", "Si -11.513 -7.702 29.552", "Si -7.680 -3.850 18.682", "Si -7.678 -1.925 20.040", "Si -5.753 -5.776 21.403", "Si -5.752 -3.849 22.760", "Si -11.527 -7.705 24.128", "Si -3.828 -5.774 25.480", "Si -5.748 -1.931 26.844", "Si -9.601 -7.695 28.184", "Si -3.824 -3.864 29.592", "Si -3.830 -3.850 18.681", "Si -3.828 -1.925 20.041", "Si -9.603 -5.778 21.404", "Si -9.601 -3.852 22.761", "Si -7.674 -7.702 24.127", "Si -7.671 -5.774 25.483", "Si -1.904 -1.935 26.858", "Si -5.752 -7.701 28.208", "Si -7.667 -3.858 29.573", "Si -7.673 -5.781 30.939", "Si -1.893 -1.842 32.259", "Si -1.921 -0.033 33.807", "Si -7.725 -3.847 34.862", "Si -7.108 -1.966 36.238", "Si -3.838 -5.808 30.947", "Si -5.738 -1.946 32.276", "Si -5.728 -0.011 33.618", "Si -3.830 -3.608 34.994", "Si -3.823 -1.906 30.912", "Si -9.602 -5.762 32.290", "Si -1.951 -3.760 33.565", "Si -3.908 -0.290 35.123", "Si -8.212 -5.750 36.138", "Si -7.661 -1.921 30.914", "Si -5.762 -5.854 32.329", "Si -5.729 -3.911 33.626", "Si -11.432 -7.674 35.041", "Si -10.569 -6.046 36.576", "Ni -6.897 -5.367 38.033", "Ni -3.077 -3.878 37.142", "Ni -7.942 -7.591 37.491", "Ni -8.204 -1.398 38.311", "Si -5.873 -1.203 38.273", "Si -8.507 -3.631 37.724", "Si -5.280 -4.060 37.338", "Si -2.670 -1.709 37.620", "Ni -2.820 -0.669 39.616", "Ni -10.648 -6.893 38.771", "Ni -4.331 -2.768 39.102", "Ni -8.155 -4.220 39.983", "Si -5.847 -4.345 39.821", "Si -8.397 -6.486 39.433", "Si -5.206 -6.786 38.836", "Si -2.708 -4.663 39.238", "Ni -2.733 -3.526 41.203", "Ni -6.566 -2.107 40.350", "Ni -4.191 -5.724 40.759", "Ni -8.012 -7.115 41.625", "Si -5.729 -7.259 41.431", "Si -4.363 -1.663 41.088", "Si -1.151 -1.999 40.525", "Si -10.225 -7.557 40.921", "Ni -6.477 -4.987 41.985", "Ni -7.895 -0.906 42.393", "Si -8.768 -4.878 42.161", "Si -6.260 -2.751 42.542", "Ni -4.678 -2.037 36.473", "Ni -10.320 -6.427 42.876", "Ni -4.034 -2.349 43.256", "Si -1.755 -2.447 43.057", "Si -4.245 -4.582 42.702", "Ni -6.358 -1.612 44.496", "Ni -2.521 -0.196 43.626", "Ni -7.794 -3.798 44.019", "Ni -3.928 -5.229 44.879", "Si -9.342 -5.340 44.708", "Si -4.144 -7.473 44.362", "Si -4.798 -0.085 43.807", "Si -6.154 -5.657 44.156", "Ni -6.238 -4.529 46.114", "Ni -2.401 -3.083 45.249", "Ni -7.674 -6.712 45.652", "Ni -7.664 -0.444 46.541", "Si -5.388 -0.549 46.372", "Si -7.871 -2.681 45.988", "Si -4.686 -2.970 45.441", "Si -2.190 -0.852 45.811", "Ni -6.103 -7.425 47.774", "Ni -9.992 -5.993 46.878", "Ni -3.708 -1.890 47.295", "Ni -7.546 -3.368 48.157", "Si -5.256 -3.448 47.947", "Si -7.769 -5.586 47.597", "Si -4.566 -5.883 47.070", "Si -2.070 -3.748 47.424", "Ni -2.148 -2.631 49.382", "Ni -6.016 -1.234 48.583", "Ni -3.585 -4.796 48.889", "Ni -7.429 -6.209 49.739", "Si -5.136 -6.325 49.672", "Si -3.794 -0.761 49.282", "Si -0.596 -1.090 48.730", "Si -9.651 -6.663 49.068", "Ni -9.743 -5.500 51.006", "Ni -5.883 -4.088 50.078", "Ni -11.156 -7.694 50.548", "Ni -3.463 -1.415 51.402", "Si -1.179 -1.526 51.226", "Si -3.678 -3.651 50.865", "Si -8.166 -3.949 50.406", "Si -5.636 -1.890 50.810", "Ni -5.782 -0.709 52.641", "Ni -5.796 -6.973 51.775", "Ni -7.215 -2.888 52.171", "Ni -3.351 -4.323 53.036", "Si -8.767 -4.435 52.861", "Si -3.566 -6.560 52.499", "Si -8.080 -6.862 51.951", "Si -5.581 -4.737 52.312"], "doped": ["Si -7.377 -7.694 7.745", "Si -7.724 -5.769 9.031", "Si -1.946 -1.915 10.391", "Si -5.756 -7.689 11.752", "Si -7.681 -3.835 13.112", "Si -7.681 -1.910 14.474", "Si -5.756 -5.755 15.835", "Si -5.754 -3.831 17.198", "Si -11.227 -7.695 7.745", "Si -3.875 -5.770 9.030", "Si -5.795 -1.915 10.391", "Si -9.606 -7.689 11.752", "Si -3.831 -3.835 13.112", "Si -3.832 -1.910 14.475", "Si -9.605 -5.755 15.835", "Si -9.603 -3.831 17.198", "Si -3.527 -3.844 7.746", "Si -3.876 -1.919 9.031", "Si -9.645 -5.765 10.391", "Si -9.606 -3.839 11.751", "Si -7.681 -7.685 13.113", "Si -7.681 -5.759 14.473", "Si -1.906 -1.907 15.837", "Si -5.754 -7.678 17.196", "Si -7.377 -3.844 7.746", "Si -7.725 -1.919 9.031", "Si -5.795 -5.765 10.391", "Si -5.756 -3.839 11.751", "Si -11.530 -7.685 13.113", "Si -3.832 -5.759 14.473", "Si -5.756 -1.907 15.837", "Si -9.604 -7.678 17.196", "H -5.904 -7.695 7.541", "H -7.946 -7.692 6.373", "H -9.753 -7.694 7.543", "H -4.094 -7.695 6.372", "H -4.093 -3.845 6.373", "H -2.054 -3.844 7.546", "H -5.904 -3.844 7.542", "H -7.947 -3.843 6.374", "Si -11.528 -7.674 18.558", "Si -3.827 -5.751 19.924", "Si -5.750 -1.894 21.279", "Si -9.598 -7.674 22.650", "Si -3.824 -3.813 24.000", "Si -3.819 -1.898 25.376", "Si -9.595 -5.729 26.707", "Si -9.595 -3.838 28.109", "Si -7.681 -7.628 29.443", "Si -7.678 -7.674 18.558", "Si -7.676 -5.752 19.923", "Si -1.902 -1.895 21.279", "Si -5.748 -7.674 22.647", "Si -7.674 -3.808 24.000", "Si -7.673 -1.896 25.384", "Si -5.746 -5.725 26.717", "Si -5.734 -3.821 28.112", "Si -11.516 -7.632 29.405", "Si -7.678 -3.827 18.561", "Si -7.676 -1.899 19.918", "Si -5.751 -5.748 21.287", "Si -5.749 -3.815 22.640", "Si -11.524 -7.673 24.013", "Si -3.824 -5.736 25.356", "Si -5.741 -1.896 26.742", "Si -9.589 -7.643 28.064", "Si -3.812 -3.835 29.493", "Si -3.828 -3.827 18.561", "Si -3.827 -1.899 19.918", "Si -9.600 -5.749 21.287", "Si -9.599 -3.817 22.640", "Si -7.670 -7.670 24.012", "Si -7.669 -5.731 25.355", "Si -1.900 -1.897 26.753", "Si -5.757 -7.640 28.077", "Si -7.664 -3.835 29.467", "Si -7.657 -5.742 30.875", "Si -1.871 -1.785 32.118", "Si -1.888 -0.042 33.746", "Si -7.728 -3.817 34.715", "Si -7.122 -2.071 36.203", "Si -3.823 -5.783 30.863", "Si -5.772 -1.870 32.074", "Si -5.691 -0.030 33.533", "Si -3.839 -3.140 34.714", "Si -3.813 -1.854 30.780", "Si -9.595 -5.740 32.237", "Si -1.946 -3.687 33.440", "Si -3.900 -0.619 35.007", "Si -8.329 -5.484 36.263", "Si -7.682 -1.853 30.730", "Si -5.732 -5.821 32.272", "Si -5.736 -3.785 33.432", "Si -11.373 -7.792 34.975", "Si -10.577 -6.291 36.664", "Ni -6.883 -5.413 38.105", "Ni -2.984 -4.030 37.018", "Ni -8.186 -7.564 37.278", "Ni -8.270 -1.406 38.276", "Si -5.911 -1.333 38.267", "Si -8.506 -3.615 37.803", "Si -5.178 -4.569 36.891", "Si -2.794 -1.766 37.611", "Ni -2.832 -0.615 39.534", "Ni -10.620 -7.003 38.812", "Ni -4.294 -2.810 39.157", "Ni -8.170 -4.247 39.987", "Si -5.856 -4.333 39.804", "Si -8.402 -6.540 39.420", "Si -5.169 -6.766 38.844", "Si -2.722 -4.686 39.212", "Ni -2.729 -3.563 41.215", "Ni -6.598 -2.103 40.345", "Ni -4.185 -5.717 40.741", "Ni -8.003 -7.149 41.633", "Si -5.722 -7.269 41.417", "Si -4.337 -1.681 41.063", "Si -1.196 -1.998 40.501", "Si -10.210 -7.582 40.965", "Ni -6.481 -5.007 41.982", "Ni -7.903 -0.935 42.390", "Si -8.762 -4.900 42.167", "Si -6.267 -2.770 42.525", "Ni -4.792 -2.303 36.597", "Ni -10.328 -6.431 42.881", "Ni -4.043 -2.355 43.242", "Si -1.764 -2.473 43.050", "Si -4.259 -4.594 42.704", "Ni -6.352 -1.639 44.492", "Ni -2.520 -0.215 43.623", "Ni -7.790 -3.811 44.017", "Ni -3.930 -5.252 44.880", "Si -9.344 -5.346 44.712", "Si -4.144 -7.499 44.356", "Si -4.803 -0.097 43.810", "Si -6.157 -5.675 44.154", "Ni -6.237 -4.542 46.111", "Ni -2.406 -3.092 45.245", "Ni -7.678 -6.720 45.648", "Ni -7.663 -0.455 46.541", "Si -5.387 -0.564 46.365", "Si -7.871 -2.692 45.986", "Si -4.682 -2.988 45.436", "Si -2.189 -0.862 45.811", "Ni -6.105 -7.433 47.772", "Ni -9.989 -6.007 46.882", "Ni -3.710 -1.904 47.296", "Ni -7.549 -3.374 48.155", "Si -5.260 -3.458 47.945", "Si -7.766 -5.595 47.596", "Si -4.565 -5.894 47.073", "Si -2.070 -3.756 47.421", "Ni -2.147 -2.635 49.383", "Ni -6.015 -1.238 48.577", "Ni -3.586 -4.798 48.887", "Ni -7.427 -6.215 49.739", "Si -5.135 -6.327 49.671", "Si -3.794 -0.767 49.280", "Si -0.595 -1.094 48.730", "Si -9.649 -6.668 49.072", "Ni -9.743 -5.500 51.006", "Ni -5.884 -4.089 50.079", "Ni -11.155 -7.698 50.549", "Ni -3.463 -1.415 51.402", "Si -1.179 -1.526 51.226", "Si -3.678 -3.651 50.865", "Si -8.165 -3.950 50.406", "Si -5.637 -1.889 50.808", "Ni -5.782 -0.709 52.641", "Ni -5.796 -6.973 51.775", "Ni -7.215 -2.888 52.171", "Ni -3.351 -4.323 53.036", "Si -8.767 -4.435 52.861", "Si -3.566 -6.560 52.499", "Si -8.080 -6.862 51.951", "Si -5.581 -4.737 52.312", "F -5.476 -5.473 35.534"]}, "notes_on_the_results": {"warnings": ["In r²SCAN the segregation energy from Si changes by +0.22 eV at the lower density, so the main value isn't a lone dopant's.", "Inside NiSi, r²SCAN puts F 0.49 eV lower in place of Ni, so the main value from there isn't counted from its lowest site.", "In r²SCAN the segregation energy from NiSi changes by +0.19 eV at the lower density, so the main value isn't a lone dopant's."]}, "run_times": ["r²SCAN relaxation in our DFT code, 43 runs (176 to 177 atoms): 171 to 841 s each on 16 vCPUs (AMD EPYC, Intel Xeon).", "search of the dopant's sites with the learned potential PET-MAD (176 atoms): 1,255 s on 16 vCPUs (AMD EPYC).", "r²SCAN single point in our DFT code, 23 runs (2 to 177 atoms): 3 to 723 s each on 16 vCPUs (AMD EPYC).", "run in our DFT code that needed a larger machine (177 atoms): 446 s on 16 vCPUs (AMD EPYC).", "r²SCAN relaxation in our DFT code (177 atoms): 314 s on 32 vCPUs (AMD EPYC).", "HSE06 single point in our DFT code, 5 runs (176 to 177 atoms): 569 to 1,401 s each on 60 vCPUs (AMD EPYC, Intel Xeon).", "HSE06 single point in our DFT code, 5 runs (176 to 177 atoms): 435 to 503 s each on 32 vCPUs (AMD EPYC).", "run in our DFT code that needed a larger machine, 4 runs (528 to 529 atoms): 556 to 1,862 s each on 32 vCPUs (AMD EPYC).", "r²SCAN relaxation in our DFT code, 4 runs (528 to 529 atoms): 570 to 1,438 s each on 60 vCPUs (AMD EPYC, Intel Xeon).", "r²SCAN single point in our DFT code, 4 runs (528 to 529 atoms): 433 to 967 s each on 60 vCPUs (Intel Xeon).", "run in our DFT code that needed a larger machine (529 atoms): 820 s on 60 vCPUs (Intel Xeon).", "r²SCAN band edges of a bulk crystal in our DFT code, 2 runs (2 atoms): 5 s each on 16 vCPUs (AMD EPYC).", "HSE06 band edges of a bulk crystal in our DFT code (2 atoms): 7 s on 16 vCPUs (AMD EPYC)."]}